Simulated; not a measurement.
{"formula": "TiNb5C6", "space_group": "C2/m", "property": "relaxed structure and formation energy", "method": {"name": "r²SCAN", "program": "dft", "known_error": "On alloys and other crystals with few anions or none in our tests, it missed measured formation enthalpies by 0.05 eV per atom and volumes by 1.5% on average. Its competing phases and elements may have used one too. Put on one zero, their energies agreed within 0.13 meV per atom in nine of ten, but about one magnetic run in fifty ended in another state."}, "notes": ["A learned potential took the relaxation's first steps, and DFT finished it. No distortion of lower symmetry was looked for, except any that an order of spins or orbitals brings, so the crystal may be unstable against one.", "The hull is built from a list of measured and predicted phases of these elements, in the same method. Most of those were relaxed by a learned potential and then loosely by DFT, which in a few left the potential's cell as it was.", "In our tests the cohesive energies of 22 transition metals missed by 0.4 eV per atom on average, and a compound carries its elements' errors in proportion.", "The states at the Fermi level are averaged over about 0.1 eV.", "A label such as Nb1 counts that element's sites, in the structure's order.", "The formation energy is relative to ω-Ti (lower in r²SCAN than its usual form), bcc Nb and graphite.", "Our list of phases has no other structure of this formula, so none was compared."], "structure": {"cell": {"a": 5.459, "b": 9.459, "c": 5.459, "beta": 109.46}, "sites": [["Ti", "2a", 0, 0, 0], ["Nb", "2d", 0, 0.5, 0.5], ["Nb", "4g", 0, 0.3334, 0], ["Nb", "4h", 0, 0.1652, 0.5], ["C", "4i", 0.2468, 0, 0.7533], ["C", "8j", 0.2473, 0.1646, 0.2481]], "relaxed_in": "r²SCAN", "before_relaxation": {"source": "a calculated one from the Alexandria database", "space_group": "C2/m", "cell": {"a": 5.487, "b": 9.509, "c": 5.488, "beta": 109.6}, "sites": [["Ti", "2a", 0, 0, 0], ["Nb", "2d", 0, 0.5, 0.5], ["Nb", "4g", 0, 0.333, 0], ["Nb", "4h", 0, 0.1657, 0.5], ["C", "4i", 0.2463, 0, 0.7541], ["C", "8j", 0.2467, 0.1643, 0.2475]]}}, "values": {"formation_energy_eV_per_atom": -0.712, "energy_above_hull_meV_per_atom": 0, "cohesive_energy_eV_per_atom": 7.59, "band_gap_eV": 0.0, "states_at_fermi_level_per_eV_per_atom": 0.35, "unenhanced_sommerfeld_coefficient_mJ_per_K2_per_mol_of_atoms": 0.81, "density_g_per_cm3": 7.3, "volume_Å3_per_atom": 11.07, "magnetic_order": "none", "dimensions_of_bonding": 3, "is_polar": false, "nearest_neighbours_Å": {"Ti–C": 2.2, "Nb–C": 2.22}, "neighbours": {"Ti": "6 C (2 at 2.20 and 4 at 2.21 Å) and 12 Nb (4 at 3.14 and 8 at 3.15 Å) [TiC₆ octahedron]", "Nb1": "6 C (4 at 2.23 and 2 at 2.26 Å), 10 Nb (8 at 3.15 and 2 at 3.17 Å) and 2 Ti at 3.15 Å [NbC₆ octahedron]", "Nb2": "6 C at 2.23 Å, 9 Nb (7 at 3.15 and 2 at 3.16 Å) and 3 Ti at 3.15 Å [NbC₆ octahedron]", "Nb3": "6 C (2 at 2.22, 2 at 2.23 and 2 at 2.26 Å), 10 Nb at 3.13 to 3.17 Å and 2 Ti at 3.14 Å [NbC₆ octahedron]", "C1": "1 Ti at 2.20 Å and 5 Nb (2 at 2.22, 2 at 2.23 and 1 at 2.26 Å)", "C2": "1 Ti at 2.21 Å and 5 Nb (4 at 2.23 and 1 at 2.26 Å)"}, "lowest_mixture_of_other_formulas": [{"formula": "TiNb2C3", "space_group": "C2/m", "share_of_atoms": 0.5, "formation_energy_eV_per_atom": -0.78, "structure_is_from": "Alexandria"}, {"formula": "Nb6C5", "space_group": "C2/m", "share_of_atoms": 0.458, "formation_energy_eV_per_atom": -0.699, "structure_is_from": "the Materials Project"}, {"formula": "C", "share_of_atoms": 0.042}], "energy_above_that_mixture_meV_per_atom": -2}, "notes_on_the_results": {"notes": ["No lower state came from starting with parallel spins."]}, "run_times": {"relaxation_and_ground_state": ["The learned potential PET-MAD, first guess at the structure, which DFT may not use (12 atoms): 12 s on 4 vCPUs (AMD EPYC).", "r²SCAN single point, 2 runs (12 atoms): 10 s (80 k-points, spin-polarised) and 11 s (294 k-points, light settings) on 4 vCPUs (AMD EPYC).", "r²SCAN single point, 3 runs (12 atoms): from 8 s to 10 s (both of those: 294 k-points, spin-polarised, light settings) on 16 vCPUs (AMD EPYC), summing to 28 s.", "r²SCAN relaxation (12 atoms, 288 k-points, 5 steps): 12 s on 16 vCPUs (AMD EPYC).", "r²SCAN single point with band energies (12 atoms, 7×7×7 k-mesh, bands at 476 k-points): 14 s on 16 vCPUs (AMD EPYC).", "Together these used 17 vCPU-minutes."]}}